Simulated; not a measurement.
{"formula": "V2O(PO4)2", "space_group": "Pnma", "property": "band gap", "method": {"name": "HSE06, without phonons or spin–orbit coupling", "program": "dft", "known_error": "In our tests on seven magnetic oxides of Ti or V, HSE06's gap was 0.9 to 2.2 eV wider than the measured one."}, "notes": ["HSE06's band edges were sought on its k-mesh, at points where the ground state's bands lie at or near their edges, and where its own levels pointed to a narrower gap. So a place that symmetry doesn't fix is usually taken from those bands, and is only rough.", "Excitations within a partly filled d shell can absorb light far below this gap.", "Coordinates of k are in the reciprocal axes of the conventional cell.", "The remaining notes are on the crystal's structure and ground state.", "r²SCAN+U can choose the wrong magnetic order, or give one to a crystal that really has none.", "A U can give moments to a compound with one d electron that really has none, as it does the metal SrVO₃, and VO₂, whose ions really pair."], "caution": "The crystal's structure or ground state is in some doubt; see the notes after the results.", "structure": {"cell": {"a": 13.864, "b": 6.162, "c": 7.637}, "sites": [["V", "4a", 0, 0, 0], ["V", "4c", 0.1284, 0.25, 0.3483], ["P", "4c", 0.3084, 0.25, 0.405], ["P", "4c", 0.4404, 0.25, 0.8548], ["O", "4c", 0.0127, 0.25, 0.5011], ["O", "4c", 0.0437, 0.25, 0.1379], ["O", "4c", 0.224, 0.25, 0.536], ["O", "4c", 0.252, 0.25, 0.2303], ["O", "4c", 0.4899, 0.25, 0.6685], ["O", "8d", 0.1241, 0.5498, 0.3542], ["O", "8d", 0.1266, 0.5492, 0.9264]], "relaxed_in": "r²SCAN+U (U = 1 eV on V)", "starting_structure": "a calculated one from the Alexandria database"}, "values": {"band_gap_eV": 2.58, "gap_type": "direct", "valence_top_at": "near k = (0, 0.46, 0)", "conduction_bottom_at": "near k = (0, 0.46, 0)", "least_direct_gap_eV": 2.58, "sizes_of_the_largest_moments_within_atomic_spheres_μB": {"V": 0.84}}, "ground_state": {"method": "r²SCAN+U", "program": "dft", "energy_above_hull_meV_per_atom": 64, "band_gap_eV": 1.06, "magnetic_order": "ferromagnetic"}, "notes_on_the_results": {"notes": ["Both edges belong to the majority spin.", "The valence bands are as high at a point near k = (0, 0.33, 0), to within 0.01 eV.", "The remaining notes are on the crystal's structure and ground state.", "Another structure of this formula, one from the Materials Project in space group Pbcn, lies 57 meV per atom below the crystal."]}, "run_times": {"this_property": ["HSE06 single point with band energies (52 atoms, 18 k-points, bands at 8 k-points, spin-polarised): 5.2 min on 32 vCPUs (Intel Xeon)."]}}